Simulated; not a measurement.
{"formula": "TmCrO4", "space_group": "I4_122", "property": "magnetic ordering temperature, exchange couplings and magnons", "method": {"name": "r²SCAN+U (U = 1 eV on Cr) fit to collinear orders' energies, with a classical Monte Carlo", "program": "Our DFT code and UppASD 6.0.2", "known_error": "On oxides and fluorides with a U it was mostly too low, and came within a quarter of the measured ordering temperature for 7 of 9 in our first test but only 1 of 11 in a second, where it gave 0.1 to 2 times the measured one, and it was far too high for a ferromagnetic iodide."}, "notes": ["The couplings are from the energies of collinear orders, with the relaxed crystal held. 13 runs were made, in cells of up to 24 atoms. The k-meshes have 54 to 125 points.", "The Curie–Weiss temperature is much rougher than an ordering temperature, and can have the wrong sign where couplings compete.", "A coupling's neighbours are the number of such pairs that an atom of its first site has, on average.", "With the same couplings, quantum spins S would have mean-field and Curie–Weiss temperatures (S + 1)/S times as large as these classical ones.", "With a U the couplings and magnons may still be too strong. Classical spins order too low, which can hide that in the temperature.", "The remaining notes are on the crystal's structure and ground state.", "Tm is calculated as trivalent, with its 4f electrons held in the core, so their moment and levels are left out. Its PAW file is pslibrary's, regenerated with an added f projector that was set by agreement with VASP.", "Tm's empty 4f level may really lie below the conduction band, and narrow the gap.", "r²SCAN+U can choose the wrong magnetic order, or give one to a crystal that really has none.", "With a U, an order of the d orbitals can distort a crystal far more than it really does."], "caution": "The crystal's structure or ground state is in some doubt; see the notes after the results.", "values": {"curie_temperature_without_4f_moments_K": 49, "mean_field_temperature_without_4f_moments_K": 69, "curie_weiss_temperature_without_4f_moments_K": 69, "model_keeps_the_order": true, "magnon_bandwidth_meV": 68, "spin_wave_stiffness_meV_Å2": 103, "exchange_stiffness_pJ_per_m": 0.54, "mean_spins_with_what_they_induce_μB": {"Cr": 1.0}, "chief_couplings": [{"pair": "Cr–Cr", "distance_Å": 3.83, "neighbours": 4, "J_meV": 3.71}, {"pair": "Cr–Cr", "distance_Å": 5.81, "neighbours": 4, "J_meV": 0.54}, {"pair": "Cr–Cr", "distance_Å": 5.84, "neighbours": 4, "J_meV": 0.23}, {"pair": "Cr–Cr", "distance_Å": 5.84, "neighbours": 4, "J_meV": 0.17}, {"pair": "Cr–Cr", "distance_Å": 6.17, "neighbours": 2, "J_meV": -0.33}]}, "structure": {"cell": {"a": 7.012, "c": 6.173}, "sites": [["Tm", "4a", 0, 0, 0], ["Cr", "4b", 0, 0, 0.5], ["O", "16g", 0.0047, 0.1848, 0.3237]], "relaxed_in": "r²SCAN+U (U = 1 eV on Cr)", "starting_structure": "a measured one from the Crystallography Open Database"}, "ground_state": {"method": "r²SCAN+U", "program": "our DFT code", "energy_above_hull_meV_per_atom": 0, "magnetic_order_without_4f_moments": "ferromagnetic"}, "notes_on_the_results": {"notes": ["They are fitted to E = −Σ J e·e over pairs of unit vectors, so a positive J favours parallel spins. There are 6 couplings, out to 7.0 Å, which take in those of longer bonds. Of the couplings, 1 is too small to tell from none, and taken as none. The fit misses the energies by 0.08 meV per spin, where those energies span 17 meV per spin. The 4f spins of Tm are left out, since those electrons are held in the core. So these results are for the other spins alone. In the real crystal the 4f spins couple to those, which can change the order, its temperature and its magnons, most where the other spins' own couplings are weak.", "All of one atom's couplings add up to: Cr +17.9 meV.", "In the model this order is stable against every small turn, so no spiral, canting or other order lies lower.", "The magnons are from linear spin-wave theory without anisotropy. Their stiffness is the geometric mean of three principal values that run from 71 to 120 meV Å².", "The remaining notes are on the crystal's structure and ground state.", "The crystal's structure is within 0.1 Å of space group I4_1/amd.", "The crystal's relaxation began in space group I4_1/amd with 12 atoms in the primitive cell, and didn't keep that symmetry.", "Learned potentials relaxed some other structures of this formula and put them higher, and DFT didn't calculate them, so one may still be lower.", "In our tests on oxides of tetravalent or pentavalent Cr, so narrow a gap in r²SCAN with a U was typically a quarter of HSE06's. So it may be several times too narrow, though the only one that we could set against measurement was too wide."]}, "run_times": {"this_property": ["Our DFT code, r²SCAN+U single point, 5 runs (spin-polarised): from 21 s (12 atoms, 5×5×5 k-mesh) to 64 s (24 atoms, 54 k-points) on 4 vCPUs (AMD EPYC), summing to 3.6 min.", "Our DFT code, r²SCAN+U single point, 8 runs (24 atoms, spin-polarised): from 17 s (75 k-points) to 44 s (63 k-points) on 16 vCPUs (AMD EPYC), summing to 3.5 min.", "UppASD, classical Heisenberg Monte Carlo temperature scan with the model's ground state and spin waves (2 spins and 18 couplings per cell, supercells of some thousands of spins): 19 s on 16 vCPUs (AMD EPYC).", "Together these used 76 vCPU-minutes."]}}